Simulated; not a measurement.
{"formula": "Sc2AuZn2", "space_group": "I4mm", "property": "plasma frequency and Fermi velocity", "method": {"name": "r²SCAN", "program": "The DFT code and BoltzTraP2 26.3.1", "known_error": "In our tests on 28 metals, its plasma frequencies missed the measured ones by 13% in the median and were mostly too high, most of all in the magnets Fe and FeSn, at 1.7 and 2.6 times the measured."}, "notes": ["BoltzTraP2 interpolated the bands from 212 irreducible k-points. The sums over the Fermi surface are at 300 K, without spin–orbit coupling. The plasma frequency is Drude's, unscreened. All electrons are taken to have one mean free path λ, which isn't calculated. Correlations that make electrons heavier are left out."], "values": {"plasma_frequency_eV": 2.78, "rms_fermi_velocity_1e5_m_per_s": 3.26, "resistivity_times_mean_free_path_1e-16_ohm_m2": 22.9, "lowest_plasma_frequency_eV": 1.51, "highest_plasma_frequency_eV": 3.24, "resistivity_times_mean_free_path_along_best_axis_1e-16_ohm_m2": 17.8, "resistivity_times_mean_free_path_along_worst_axis_1e-16_ohm_m2": 53.8}, "structure": {"cell": {"a": 3.371, "c": 15.694}, "sites": [["Sc", "2a", 0, 0, 0], ["Sc", "2a", 0, 0, 0.2064], ["Au", "2a", 0, 0, 0.3992], ["Zn", "2a", 0, 0, 0.6043], ["Zn", "2a", 0, 0, 0.8092]], "relaxed_in": "r²SCAN", "starting_structure": "a calculated one from the Alexandria database"}, "ground_state": {"method": "r²SCAN", "program": "dft", "energy_above_hull_meV_per_atom": 46, "magnetic_order": "none"}, "notes_on_the_results": {"notes": ["The plasma frequency is 3.24 eV in the ab plane and 1.51 along c, with a root mean square of 2.78. On their own k-mesh, these sums have 0.50 states per eV and atom at the Fermi level.", "The resistivity times λ is 17.8 × 10⁻¹⁶ Ω m² in the ab plane and 53.8 along c, with a harmonic mean of 22.9."]}, "run_times": {"this_property": ["r²SCAN single point with band energies, 3 runs (5 atoms, 512 k-points): from 13 s (bands at 87 k-points) to 28 s (bands at 320 k-points) on 4 vCPUs (AMD EPYC), summing to 60 s.", "BoltzTraP2, band interpolation and Boltzmann transport, 2 runs (5 atoms, 4 bands): 5 s (87 irreducible k-points) and 6 s (212 irreducible k-points) on 4 vCPUs (AMD EPYC).", "Together these used 4.7 vCPU-minutes."]}}